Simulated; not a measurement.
{"property": "binding energies and charge levels of a defect pair", "host": "β-Ga₂O₃", "formula": "Ga2O3", "space_group": "C2/m", "defect": "C on a site of O next to S on a site of O", "symbol": "C_O–S_O", "method": "The defects' values and the gaps are calculated by DFT, and not measured. The main ones are the hybrid HSE06's, with PBE0's and r²SCAN's beside them where those were obtained. The program is the DFT code, a plane-wave PAW code, at 420 eV, with one mean-value k-point in each supercell. In every functional the cell is held at r²SCAN's lattice, and the host's sites and the distances between them are r²SCAN's. At each charge r²SCAN relaxed many starts in the small cell (sites, bonds made or broken, spins and random moves), and the best of those in the main cell. HSE06 then relaxed the best few at the charges that might be stable, with further starts where a carrier might settle on one atom. PBE0, whose gap is wider, relaxed HSE06's lowest states again. Charged cells have Kumagai and Oba's correction (Phys. Rev. B 89, 195205), by our own code, with the static permittivity. Band edges are the perfect crystal's in the same functional, a hybrid's from a coarse mesh plus r²SCAN's change to a fine one, and they aren't shifted to the measured gap. As a check of the size, r²SCAN's lowest structures were relaxed again in the large cell. There is no spin–orbit coupling, dispersion term or vibrational energy. Each run's spin is collinear and fixed. Open shells with no net spin were tried only on dangling bonds in a covalent crystal, or where some moments had turned over by themselves. Holes on separate anions were mostly tried only with parallel spins, so their net spin is undecided.", "known_error": "Against 60 measured levels of pairs, most of them in Si and none a deep one in an oxide, this method's HSE06 missed by 0.09 eV on average and by at most 0.42, so close levels or spins may be in the wrong order, and 14 of the 60 came out metastable or at or beyond a band's edge. Against 18 measured binding energies HSE06 missed by 0.21 eV on average and by at most 0.74, nearly always binding too strongly. Other functionals' values weren't checked against measurements. Levels in wide-gap oxides and nitrides are probably less sure, since they move with the share of exact exchange. The large cell moved about 95% of r²SCAN's levels and bindings by 0.09 eV or less, though it tends to move a layered host's further. Searching 61 defects again, with three times the random moves, found a lower state in HSE06 for 5 of them, by 0.2 to 0.5 eV, and at 7 of 183 stable charges.", "definitions": "The two parts are nearest neighbours of their kinds of site, and an interstitial lies beside its partner or on an atom beside it. A binding energy is the separate parts' energy less the pair's, so it's positive where they attract. At a fixed charge the parts share it in the cheapest way that their counted states allow, which may leave a hole (h⁺) or an electron (e⁻) to the crystal. At a given Fermi level each has its own stable charge, and electrons come and go at that level. A neutral defect is the lowest of its neutral state and its charged ones with their carriers given to the crystal, at the band's edge or self-trapped. Each charge has the lowest sites, shape and spin that were found for it, so a level may join states on unlike sites. Levels are thermodynamic. Stable charges, structures and unlabelled values are HSE06's. A level at or just beyond an edge is of a localised state, and may lie inside the real gap, above all where HSE06's is too narrow. Another functional's values are for the same charges, from its own valence band, and may lie outside its own gap. They're left out where no such state was obtained in it, or its lowest isn't counted. A state isn't counted if a carrier has over 30% of its weight spread on the far half of the atoms, so shallow, hydrogen-like levels are missing, and such a donor or acceptor shows as charged across the gap. Nor is one in which the host breaks down at an extreme charge, by joining its anions with more holes than the parts bring or by further atoms leaving their sites, though most that have a milder charge's shape do count, as do most pairs with v_O at +2. Such states weren't searched in full. A state's energy is its cell's less the perfect cell's, with its electrons exchanged at the valence band's top and no reservoir for its atoms. Its nearest atoms are in Å from its middle. An atom's moment is the spin in its share of the cell, which can be a neighbour's dangling bond's. A small v is a vacancy.", "notes_with_values_in_HSE06_unless_they_name_another_method": ["Some of these results are doubtful; see the notes after them."], "band_gap_eV": {"HSE06": 4.18, "PBE0": 4.9, "r2SCAN": 3.03}, "binding_energies": {"at_fixed_charge": [{"reaction": "C_O(+4) + S_O(+2) → C_O–S_O(+6)", "doubt": "Undecided, since in HSE06 it would move by +0.8 eV with the rearranged states that aren't counted.", "binding_eV": {"HSE06": -1.04, "PBE0": -1.05, "r2SCAN": -1.03, "r2SCAN_in_the_large_cell": -0.9}}, {"reaction": "C_O(+4) + S_O(0) → C_O–S_O(+4)", "doubt": "Undecided, since in HSE06 it would move by +0.7 eV with the rearranged states that aren't counted.", "binding_eV": {"HSE06": -0.75, "PBE0": -0.76, "r2SCAN": -0.71, "r2SCAN_in_the_large_cell": -0.76}}, {"reaction": "C_O(+2) + S_O(0) → C_O–S_O(+2)", "binding_eV": {"HSE06": 0.57, "PBE0": 0.56, "r2SCAN": 0.58, "r2SCAN_in_the_large_cell": 0.58}}, {"reaction": "C_O(0) + S_O(0) → C_O–S_O(0)", "binding_eV": {"HSE06": 1.29, "PBE0": 1.29, "r2SCAN": 1.32, "r2SCAN_in_the_large_cell": 1.31}}], "by_fermi_level_in_HSE06": [{"fermi_level": "the host's own trapped hole's", "reaction": "C_O(+5) + S_O(+4) + 3 e⁻ → C_O–S_O(+6)", "doubt": "Undecided, since in HSE06 it would move by -3.8 eV with the rearranged states that aren't counted.", "binding_eV": {"HSE06": -3.22}}, {"fermi_level": "mid-gap", "reaction": "C_O(+4) + S_O(0) + 4 e⁻ → C_O–S_O(0)", "binding_eV": {"HSE06": 0.47}}, {"fermi_level": "the conduction band's bottom", "reaction": "C_O(-2) + S_O(0) → C_O–S_O(0) + 2 e⁻", "binding_eV": {"HSE06": 0.58}}], "between_neutral_defects_in_HSE06": {"binding_eV": {"HSE06": 1.29}, "with_their_carriers_in_the_crystal": []}}, "stable_charges_in_HSE06": [6, 4, 2, 0], "charge_transition_levels": [{"transition": "(+6/+4)", "above_valence_band_eV": {"HSE06": 1.4, "PBE0": 1.79, "r2SCAN": 0.48, "r2SCAN_in_the_large_cell": 0.57}, "below_conduction_band_in_HSE06_eV": 2.78}, {"transition": "(+4/+2)", "above_valence_band_eV": {"HSE06": 1.67, "PBE0": 2.05, "r2SCAN": 0.66, "r2SCAN_in_the_large_cell": 0.64}, "below_conduction_band_in_HSE06_eV": 2.52}, {"transition": "(+2/0)", "above_valence_band_eV": {"HSE06": 1.91, "PBE0": 2.3, "r2SCAN": 1.0, "r2SCAN_in_the_large_cell": 1.01}, "below_conduction_band_in_HSE06_eV": 2.27}], "levels_of_metastable_charges_between": [{"transition": "(+6/+5)", "above_valence_band_eV": {"HSE06": 1.94, "r2SCAN": 0.92}, "below_conduction_band_in_HSE06_eV": 2.24}, {"transition": "(+5/+4)", "above_valence_band_eV": {"HSE06": 0.87, "r2SCAN": 0.04}, "below_conduction_band_in_HSE06_eV": 3.31}, {"transition": "(+4/+3)", "above_valence_band_eV": {"HSE06": 1.71, "r2SCAN": 0.58}, "below_conduction_band_in_HSE06_eV": 2.48}, {"transition": "(+3/+2)", "above_valence_band_eV": {"HSE06": 1.62, "r2SCAN": 0.74}, "below_conduction_band_in_HSE06_eV": 2.56}, {"transition": "(+2/+1)", "above_valence_band_eV": {"HSE06": 2.21, "r2SCAN": 1.16}, "below_conduction_band_in_HSE06_eV": 1.98}, {"transition": "(+1/0)", "above_valence_band_eV": {"HSE06": 1.61, "r2SCAN": 0.84}, "below_conduction_band_in_HSE06_eV": 2.57}], "levels_at_or_just_beyond_an_edge_in_HSE06": [{"transition": "(0/-2)", "above_valence_band_eV": {"HSE06": 4.42, "PBE0": 4.81, "r2SCAN": 3.53, "r2SCAN_in_the_large_cell": 3.53}, "below_conduction_band_in_HSE06_eV": -0.23, "below_conduction_band_in_PBE0_eV": 0.09}], "parts_alone": {"C_O": {"stable_charges_in_HSE06": [5, 4, 0, -1, -2], "charge_transition_levels": [{"transition": "(+5/+4)", "above_valence_band_eV": {"HSE06": 0.52, "PBE0": 0.91, "r2SCAN": -0.32, "r2SCAN_in_the_large_cell": -0.35}, "below_conduction_band_in_HSE06_eV": 3.66}, {"transition": "(+4/0)", "above_valence_band_eV": {"HSE06": 2.3, "PBE0": 2.68, "r2SCAN": 1.34, "r2SCAN_in_the_large_cell": 1.34}, "below_conduction_band_in_HSE06_eV": 1.89}, {"transition": "(0/-1)", "above_valence_band_eV": {"HSE06": 3.69, "PBE0": 4.07, "r2SCAN": 2.6, "r2SCAN_in_the_large_cell": 2.63}, "below_conduction_band_in_HSE06_eV": 0.49}, {"transition": "(-1/-2)", "above_valence_band_eV": {"HSE06": 3.96, "PBE0": 4.36, "r2SCAN": 3.24, "r2SCAN_in_the_large_cell": 3.24}, "below_conduction_band_in_HSE06_eV": 0.22}], "levels_of_metastable_charges_between": [{"transition": "(+4/+3)", "above_valence_band_eV": {"HSE06": 2.46, "PBE0": 2.84, "r2SCAN": 1.39, "r2SCAN_in_the_large_cell": 1.42}, "below_conduction_band_in_HSE06_eV": 1.73}, {"transition": "(+3/+2)", "above_valence_band_eV": {"HSE06": 2.19, "PBE0": 2.58, "r2SCAN": 1.23, "r2SCAN_in_the_large_cell": 1.21}, "below_conduction_band_in_HSE06_eV": 1.99}, {"transition": "(+2/+1)", "above_valence_band_eV": {"HSE06": 2.64, "PBE0": 3.03, "r2SCAN": 1.64, "r2SCAN_in_the_large_cell": 1.64}, "below_conduction_band_in_HSE06_eV": 1.54}, {"transition": "(+1/0)", "above_valence_band_eV": {"HSE06": 1.9, "PBE0": 2.29, "r2SCAN": 1.11, "r2SCAN_in_the_large_cell": 1.1}, "below_conduction_band_in_HSE06_eV": 2.28}]}, "S_O": {"stable_charges_in_HSE06": [4, 2, 0], "charge_transition_levels": [{"transition": "(+4/+2)", "above_valence_band_eV": {"HSE06": 1.18, "PBE0": 1.57, "r2SCAN": 0.25, "r2SCAN_in_the_large_cell": 0.26}, "below_conduction_band_in_HSE06_eV": 3.0}, {"transition": "(+2/0)", "above_valence_band_eV": {"HSE06": 1.55, "PBE0": 1.94, "r2SCAN": 0.64, "r2SCAN_in_the_large_cell": 0.64}, "below_conduction_band_in_HSE06_eV": 2.63}], "levels_of_metastable_charges_between": [{"transition": "(+4/+3)", "above_valence_band_eV": {"HSE06": 1.83, "r2SCAN": 0.7}, "below_conduction_band_in_HSE06_eV": 2.35}, {"transition": "(+3/+2)", "above_valence_band_eV": {"HSE06": 0.53, "r2SCAN": -0.2}, "below_conduction_band_in_HSE06_eV": 3.65}, {"transition": "(+2/+1)", "above_valence_band_eV": {"HSE06": 2.06, "PBE0": 2.45, "r2SCAN": 0.9, "r2SCAN_in_the_large_cell": 0.9}, "below_conduction_band_in_HSE06_eV": 2.13}, {"transition": "(+1/0)", "above_valence_band_eV": {"HSE06": 1.05, "PBE0": 1.43, "r2SCAN": 0.38, "r2SCAN_in_the_large_cell": 0.38}, "below_conduction_band_in_HSE06_eV": 3.14}]}}, "states": [{"method": "HSE06", "charge": 6, "stable_for_fermi_levels_eV": [0.0, 1.4], "net_spin_μB": 0, "structure": "One C lies between the sites, with 3 O at 1.28 to 1.29 Å. One S lies between the sites, with 4 Ga at 2.20 to 2.65 Å and 2 O at 2.61 to 2.63 Å. A 3-fold site of O is empty, 2.74 Å from the C and 1.10 Å from the S. A 3-fold site of O is empty, 4.51 Å from the C and 1.76 Å from the S. The two empty sites are 2.81 Å apart. Those two atoms are 3.44 Å apart. Of the host's other atoms, these have drawn together: Ga–O from 3.29 to 2.13 Å. Of the host's other atoms, these have drawn apart: Ga–O from 1.94 to 2.88 Å and Ga–O from 1.94 to 2.91 Å.", "energy_eV": {"HSE06": -25.455}, "of_which_Kumagai_Oba_correction_eV": 5.258, "nearest_atoms": ["C 1.62 0.03 2.02", "S -0.74 -0.04 -0.48", "O 2.86 0.03 1.71", "O 0.96 1.12 2.16", "O 0.99 -1.08 2.22", "Ga 0.24 1.70 0.42", "Ga 0.30 -1.70 0.51", "Ga -1.42 -1.69 -2.44", "Ga -2.92 0.01 0.36", "Ga 2.10 -0.01 -1.89", "O 2.15 0.04 4.50", "O -2.67 -1.67 -1.14", "O -2.69 1.63 -1.06", "Ga 3.76 0.00 3.58", "Ga 0.17 0.02 4.25", "Ga -1.88 2.12 -2.60"], "next_state_found": {"method": "HSE06", "higher_by_eV": {"HSE06": 0.19}, "net_spin_μB": 0, "structure": "One C lies between the sites, with 3 O at 1.28 Å. One S lies 0.88 Å from a 3-fold site of O, with 5 Ga at 2.37 to 2.43 Å and 4 O at 2.72 to 2.85 Å. A 3-fold site of O is empty, 2.60 Å from the C and 1.93 Å from the S. Those two atoms are 3.63 Å apart. Of the host's other atoms, these have drawn apart: Ga–O from 1.94 to 2.99 Å, Ga–O from 1.94 to 2.55 Å, Ga–O from 1.94 to 2.66 Å, Ga–O from 1.94 to 2.66 Å and Ga–O from 1.94 to 3.00 Å."}}, {"method": "HSE06", "charge": 5, "stable_for_fermi_levels_eV": null, "net_spin_μB": 1, "structure": "One C lies between the sites, with 3 O at 1.28 Å. One S lies 0.37 Å from a 3-fold site of O, with 5 Ga at 2.23 to 2.65 Å and 2 O at 2.78 to 2.80 Å. A 3-fold site of O is empty, 2.82 Å from the C and 2.44 Å from the S. Those two atoms are 4.30 Å apart. Of the host's other atoms, these have drawn apart: Ga–O from 1.94 to 2.83 Å and Ga–O from 1.94 to 2.84 Å. Its largest moments, in μB, are 0.28 on S, 0.22 on Ga and 0.22 on Ga.", "energy_eV": {"HSE06": -23.516}, "of_which_Kumagai_Oba_correction_eV": 3.804}, {"method": "HSE06", "charge": 4, "stable_for_fermi_levels_eV": [1.4, 1.67], "net_spin_μB": 0, "structure": "One C lies between the sites, with 3 O at 1.27 to 1.29 Å. One S lies on a 3-fold site of O, with 5 Ga at 2.18 to 2.79 Å. A 3-fold site of O is empty, 2.90 Å from the C and 2.69 Å from the S. Those two atoms are 4.61 Å apart. Of the host's other atoms, these have drawn together: Ga–Ga from 3.04 to 2.46 Å. Of the host's other atoms, these have drawn apart: Ga–O from 1.94 to 2.75 Å and Ga–O from 1.94 to 2.75 Å.", "energy_eV": {"HSE06": -22.647}, "of_which_Kumagai_Oba_correction_eV": 2.449, "nearest_atoms": ["C 1.44 0.00 1.93", "S -0.44 0.01 -2.28", "O 0.83 1.09 2.17", "O 0.84 -1.10 2.18", "O 2.65 0.00 1.47", "Ga -0.21 1.22 0.20", "Ga -0.21 -1.25 0.20", "Ga -1.67 -1.72 -2.77", "Ga -1.67 1.74 -2.76", "Ga -3.19 0.00 0.01", "Ga 1.80 -0.01 -2.20", "Ga -0.05 -0.01 3.89", "O 1.98 0.00 4.34", "Ga 3.55 -0.01 3.37"]}, {"method": "HSE06", "charge": 3, "stable_for_fermi_levels_eV": null, "net_spin_μB": 1, "structure": "One S lies 0.34 Å from a 3-fold site of O, with 1 C at 1.73 Å, 3 Ga at 2.26 to 2.42 Å and 1 O at 2.54 Å. One C lies between the sites, with 1 O at 1.38 Å, 1 S at 1.73 Å and 2 Ga at 2.02 to 2.37 Å. A 3-fold site of O is empty, 2.80 Å from the S and 1.50 Å from the C. Those two atoms are 1.73 Å apart. Of the host's other atoms, these have drawn apart: O–Ga from 1.94 to 2.80 Å. Its largest moments, in μB, are 0.61 on C and 0.12 on O.", "energy_eV": {"HSE06": -20.94}, "of_which_Kumagai_Oba_correction_eV": 1.478}, {"method": "HSE06", "charge": 2, "stable_for_fermi_levels_eV": [1.67, 1.91], "net_spin_μB": 0, "structure": "One S lies 0.51 Å from a 3-fold site of O, with 1 C at 1.79 Å, 3 Ga at 2.22 to 2.46 Å and 1 O at 2.59 Å. One C lies between the sites, with 1 O at 1.46 Å, 1 S at 1.79 Å and 2 Ga at 1.97 to 2.04 Å. A 3-fold site of O is empty, 2.65 Å from the S and 1.53 Å from the C. Those two atoms are 1.79 Å apart.", "energy_eV": {"HSE06": -19.317}, "of_which_Kumagai_Oba_correction_eV": 0.695, "nearest_atoms": ["S 1.25 -0.49 -0.44", "C -0.47 -0.47 0.01", "O -0.89 -1.88 0.01", "Ga -1.27 0.72 -1.43", "Ga -1.18 -0.46 1.85", "Ga 2.32 -0.54 1.49", "Ga -1.18 2.68 1.82", "Ga 1.97 1.09 -2.09", "Ga 1.97 -2.19 -2.08", "Ga -1.44 -2.17 -1.72", "O -1.32 1.04 3.00"], "next_state_found": {"method": "HSE06", "higher_by_eV": {"HSE06": 0.15}, "net_spin_μB": 0, "structure": "One C lies between the sites, with 1 O at 1.46 Å, 1 S at 1.87 Å and 2 Ga at 1.94 to 2.04 Å. One S lies 0.51 Å from a 3-fold site of O, with 1 C at 1.87 Å, 5 Ga at 2.24 to 2.90 Å and 4 O at 2.84 to 2.86 Å. A 4-fold site of O is empty, 1.44 Å from the C and 2.63 Å from the S. Those two atoms are 1.87 Å apart. Of the host's other atoms, these have drawn apart: Ga–O from 1.94 to 2.54 Å."}}, {"method": "HSE06", "charge": 1, "stable_for_fermi_levels_eV": null, "net_spin_μB": 1, "structure": "One C lies 0.64 Å from a 3-fold site of O, with 1 S at 1.75 Å and 2 Ga at 1.94 to 2.02 Å. One S lies 0.75 Å from a 3-fold site of O, with 1 C at 1.75 Å, 4 Ga at 2.23 to 2.86 Å and 2 O at 2.86 Å. Those two atoms are 1.75 Å apart. Its largest moments, in μB, are 0.65 on C and 0.12 on S.", "energy_eV": {"HSE06": -17.109}, "of_which_Kumagai_Oba_correction_eV": 0.218}, {"method": "HSE06", "charge": 0, "stable_for_fermi_levels_eV": [1.91, 4.18], "net_spin_μB": 0, "structure": "One C lies 0.46 Å from a 3-fold site of O, with 1 S at 1.77 Å and 3 Ga at 1.94 to 1.98 Å. One S lies 0.59 Å from a 3-fold site of O, with 1 C at 1.77 Å, 3 Ga at 2.23 to 2.30 Å and 2 O at 2.82 Å. Those two atoms are 1.77 Å apart.", "energy_eV": {"HSE06": -15.495}, "of_which_Kumagai_Oba_correction_eV": 0, "nearest_atoms": ["C -0.21 0.00 0.86", "S 0.21 0.00 -0.86", "Ga 0.74 1.53 1.57", "Ga 0.74 -1.53 1.57", "Ga -2.18 0.01 1.06", "Ga -0.84 1.75 -1.77", "Ga -0.84 -1.75 -1.77", "Ga 2.50 0.00 -1.13"], "next_state_found": {"method": "HSE06", "higher_by_eV": {"HSE06": 0.42}, "net_spin_μB": 0, "structure": "One S lies 0.66 Å from a 3-fold site of O, with 1 C at 1.80 Å, 3 Ga at 2.24 to 2.28 Å and 2 O at 2.83 Å. One C lies 0.55 Å from a 3-fold site of O, with 1 S at 1.80 Å and 3 Ga at 1.94 to 1.97 Å. Those two atoms are 1.80 Å apart."}}, {"method": "HSE06", "charge": -1, "stable_for_fermi_levels_eV": null, "net_spin_μB": 1, "structure": "One S lies 0.44 Å from a 3-fold site of O, with 3 Ga at 2.22 to 2.28 Å and 4 O at 2.83 to 2.86 Å. One C lies on a 3-fold site of O, with 3 Ga at 1.86 to 1.89 Å. Those two atoms are 3.28 Å apart. Its largest moments, in μB, are 0.79 on C.", "energy_eV": {"HSE06": -10.658}, "of_which_Kumagai_Oba_correction_eV": 0.059}, {"method": "HSE06", "charge": -2, "stable_for_fermi_levels_eV": null, "net_spin_μB": 0, "structure": "One C lies on a 4-fold site of O, with 4 Ga at 1.87 to 1.97 Å. One S lies 0.56 Å from a 3-fold site of O, with 3 Ga at 2.15 to 2.36 Å. Those two atoms are 2.93 Å apart.", "energy_eV": {"HSE06": -6.661}, "of_which_Kumagai_Oba_correction_eV": 0.454}], "search": {"charges_tried": [-4, -3, -2, -1, 0, 1, 2, 3, 4, 5, 6, 7, 8], "r2SCAN_relaxations_in_the_small_cell": 773, "r2SCAN_relaxations_in_the_main_cell": 71, "HSE06_relaxations": 35}, "host_crystal": {"lattice": "relaxed in r²SCAN", "primitive_cell_Å": ["0.0000 3.0389 0.0000", "-1.3883 0.0000 5.6397", "6.1273 -1.5195 0.0024"], "atoms_Å": ["Ga 0.7000 0.0000 1.6630", "Ga 4.0390 1.5195 3.9792", "Ga 3.9246 0.0000 1.0480", "Ga 0.8144 1.5195 4.5941", "O 1.1667 0.0000 3.4363", "O 3.5723 1.5195 2.2059", "O 2.0360 0.0000 0.3591", "O 2.7030 1.5195 5.2830", "O 5.0319 0.0000 4.2674", "O -0.2929 1.5195 1.3748"], "static_permittivity_in_r2SCAN_xx_yy_zz": [10.2, 10.4, 12.2], "supercells": {"small": {"atoms": 80, "nearest_image_Å": 9.5}, "main": {"atoms": 170, "nearest_image_Å": 12.6, "matrix": [[-2, -2, -1], [-4, 1, 0], [1, -1, -2]], "k_point": [0.23, -0.188, -0.083]}, "large": {"atoms": 340, "nearest_image_Å": 16.3}}}, "notes_on_the_results": {"notes_with_values_in_HSE06_unless_they_name_another_method": ["C_O–S_O(+6) has a charge correction of 5.3 eV, so its energy is less sure.", "C_O–S_O(+6) fits a point charge poorly, so its correction may be off by 0.4 eV, by a rough estimate.", "C_O–S_O(+4) fits a point charge poorly, so its correction may be off by 0.2 eV, by a rough estimate.", "C_O–S_O(+4) has a state in which atoms of the host have joined or left their sites, which isn't counted, whether the host or a guest holds the further holes. It would lie under the less positive charges for a Fermi level below 1.97 eV. The state that is given lies 0.73 eV above it.", "C_O–S_O(+6) has a state in which atoms of the host have joined or left their sites, which isn't counted, whether the host or a guest holds the further holes. It would lie under the less positive charges for a Fermi level below 1.77 eV. The state that is given lies 0.95 eV above it.", "C_O–S_O(+8) has a state in which atoms of the host have joined or left their sites, which isn't counted, whether the host or a guest holds the further holes. It would lie under the less positive charges for a Fermi level below 0.62 eV.", "C_O(+5) has a charge correction of 3.4 eV, so its energy is less sure.", "C_O(+5) fits a point charge poorly, so its correction may be off by 0.2 eV, by a rough estimate.", "C_O(+2) has more of the host's atoms off their sites than at -2, so its further carriers may be held by the rearranged host as much as by the defect.", "C_O(+6) has a state in which atoms of the host have joined or left their sites, which isn't counted, whether the host or a guest holds the further holes. It would lie under the less positive charges for a Fermi level below 1.61 eV.", "S_O(+4) has a charge correction of 2.5 eV, so its energy is less sure.", "S_O(+4) has a state in which atoms of the host have joined or left their sites, which isn't counted, whether the host or a guest holds the further holes. It would lie under the less positive charges for a Fermi level below 1.31 eV. The state that is given lies 0.26 eV above it.", "S_O(+5) has a state in which atoms of the host have joined or left their sites, which isn't counted, whether the host or a guest holds the further holes. It would lie under the less positive charges for a Fermi level below 1.03 eV.", "S_O(+6) has a state in which atoms of the host have joined or left their sites, which isn't counted, whether the host or a guest holds the further holes. It would lie under the less positive charges for a Fermi level below 1.29 eV.", "In HSE06 the host traps a hole by itself, 0.24 eV from the band's edge, so a further one that a defect holds no more than 0.05 eV deeper isn't counted."]}, "run_times": ["search of many r²SCAN relaxations, four at a time, in the small cell, 16 runs (80 atoms): 559 to 3,005 s each on 16 vCPUs (AMD EPYC).", "r²SCAN relaxation, in the main cell, 75 runs: 52 to 480 s each on 8 vCPUs (AMD EPYC, Intel Xeon).", "HSE06 band edges, in the primitive cell (10 atoms): 16 s on 32 vCPUs (AMD EPYC).", "r²SCAN band edges, in the primitive cell, 2 runs (10 atoms): 4 to 44 s each on 32 vCPUs (AMD EPYC).", "HSE06 relaxation, in the main cell, 36 runs: 7 to 26 s each on one H100.", "r²SCAN relaxation, in the large cell: 58 s on 32 vCPUs (AMD EPYC).", "r²SCAN relaxation, in the large cell, 5 runs: 6 to 7 s each on one H100.", "PBE0 relaxation, in the main cell, 6 runs: 6 to 7 s each on one H100.", "PBE0 band edges, in the primitive cell (10 atoms): 13 s on 32 vCPUs (AMD EPYC)."]}